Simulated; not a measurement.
{"formula": "DyPSe3S", "space_group": "P-1", "property": "point defect", "of": {"defect": "N on S's site"}, "method": {"name": "r²SCAN+rVV10 supercell at one k-point, searched from several starting structures in PBEsol, corrected for its size, and set against HSE06's band edges", "program": "VASP 6.6.1, with our DFT code for the band edges and the permittivity, and pydefect 0.10.1 for the correction", "known_error": "Twenty-four acceptors' levels were 0.26 eV from measured ones on average, and mostly too deep, and localised holes were up to 0.8 eV too deep; formation energies were 0.5 eV off for Schottky and Frenkel pairs, nearly all in halides, and a like calculation of neutral oxygen vacancies was 0.8 eV off."}, "notes": ["Charges from +1 to −1 were calculated, in a supercell of 48 atoms whose images lie 11.0 Å apart. There, at one mean-value k-point, away from Γ, VASP relaxed nine defect structures with PBEsol, and then, with r²SCAN+rVV10, the best at each charge that the defect held. A relaxation stops, often at its first step in the second functional, once it is predicted to gain under 4 meV more in the first or 8 meV in the second, and that gain is counted. One that runs out of steps may have up to 50 meV left. The size correction (after Kumagai and Oba) uses a static permittivity of 5.5 to 10.9 by axis.", "N₂ is taken as no richer than at 1000 K and 1 bar, and all else is at 0 K.", "The remaining notes are on the crystal's structure and ground state.", "Dy is calculated as trivalent, with its 4f electrons held in the core, so their moment and levels are left out. Its PAW file is pslibrary's, regenerated with an added f projector that was set by agreement with VASP.", "The gap in r²SCAN+rVV10 is typically 20 to 30% too narrow, by our tests."], "caution": "Some of these results are doubtful; see the notes after them.", "values": {"host_band_gap_eV": 2.12, "stable_charges": [1, 0, -1], "transition_levels": [{"charges": "+1/0", "above_valence_band_eV": null, "below_conduction_band_eV": null}, {"charges": "0/-1", "above_valence_band_eV": 0.88, "below_conduction_band_eV": 1.25, "kind": "hole localised at the defect"}], "formation_energy_with_fermi_level_at_valence_band_top_eV": {"+1": 1.37, "0": 1.75, "-1": 2.63}, "formation_energy_with_fermi_level_in_mid_gap_eV": 1.56, "growth_for_these_energies": {"favours_the_defect": "most", "chemical_potentials_from_elements_at_0_K_eV": {"N": -1.03, "S": -0.52}, "in_equilibrium_with": ["the phases into which the crystal would decompose, in its place", "N₂ gas at 1000 K and 1 bar", "solid DyPS₄ from the Materials Project", "solid DyPSe₄ from OQMD", "solid Dy₈Se₁₅ (structure by analogy)", "solid PSe from the Materials Project"]}, "unpaired_electrons": {"+1": 0, "0": 1, "-1": 0}, "capture_of_a_carrier": {"charge_before": 0, "captures": "electron", "zero_phonon_line_eV": 1.24, "relaxation_energy_eV": 0.53, "mean_phonon_energy_meV": 33, "huang_rhys_factor": 16.2, "classical_barrier_to_nonradiative_capture_eV": 0.24, "emission_peak_if_radiative_eV": 0.71, "emission_width_at_300_K_eV": 0.41}}, "structure": {"cell": {"a": 6.641, "b": 6.8, "c": 7.163, "alpha": 84.93, "beta": 88.43, "gamma": 80.18}, "sites": [["Dy", "2i", 0.2116, 0.1968, 0.0656], ["P", "2i", 0.3076, 0.7705, 0.7989], ["Se", "2i", 0.0737, 0.0423, 0.7344], ["Se", "2i", 0.1222, 0.5321, 0.7683], ["Se", "2i", 0.4267, 0.2612, 0.3841], ["S", "2i", 0.3951, 0.7777, 0.073]], "relaxed_in": "r²SCAN+rVV10", "starting_structure": "a calculated one from the Open Quantum Materials Database"}, "ground_state": {"method": "r²SCAN+rVV10", "program": "our DFT code", "energy_above_hull_meV_per_atom": 12, "magnetic_order_without_4f_moments": "none"}, "notes_on_the_results": {"notes": ["Aligned by the mean electrostatic potential, HSE06's valence-band top lies 0.29 eV below r²SCAN+rVV10's, and its conduction-band bottom 0.27 eV above r²SCAN+rVV10's, whose gap is 1.57 eV with the supercell's settings. The 4f electrons of Dy are held in the core, so any band edge, level or trapping that they would bring is left out. Unless it is said below, a deep level stays put while those edges move, so its depth changes by that edge's shift.", "The level (+1/0) isn't settled, since if the localised hole comes out too deep, it comes out too near the valence band. The crossing (+1/−1) doesn't depend on that, and lies 0.63 eV above the valence-band top. At the level (0/−1) the hole is localised on a pair of Se that were 3.74 Å apart. Its energy is taken from the orbital that it empties, in the distorted cell with that orbital filled, since r²SCAN would spread it out, and moves with the valence-band top from r²SCAN to HSE06.", "At a charge of −1, it has 1 P at 1.60 Å and 2 Dy at 2.25 Å, where S had 1 P at 2.07 Å and 2 Dy at 2.80 to 2.90 Å, and lies 0.9 Å off the site. At a charge of +1, it has 1 P at 1.58 Å and 2 Dy at 2.24 to 2.35 Å, where S had 1 P at 2.07 Å and 2 Dy at 2.80 to 2.90 Å, and lies 1.1 Å off the site, and one Se atom has moved 0.9 Å off its site, and two Se have formed a bond of 2.41 Å. At a charge of 0 the defect has the localised hole. It is shared by two Se, which close from 3.74 to 3.17 Å and hold 46% and 26% of its orbital.", "These energies put the crystal 12 meV per atom above its competing phases of other formulas, which is within the functional's error, so it is taken as level with them, which narrows the chemical potentials' range or fixes them.", "At a charge of 0 the defect can capture an electron from the conduction-band bottom, which frees 1.24 eV. The atoms then move, by 4.9 amu^½ Å in mass-weighted distance, and give 0.53 eV to phonons, so the emission peaks at 0.71 eV. Of that relaxation, 0.08 eV is the correction for the cell's size, mostly for the ions' polarisation beyond it. The motion and its forces are only those within the cell. By the forces that set off that motion, the phonons' mean energy is 33 meV, and so the Huang–Rhys factor is 16. That makes the band 0.31 eV wide at half its height in the cold, and 0.41 eV at 300 K. The two states' parabolas cross 0.24 eV up, which is the classical barrier to capture without light. Any error in HSE06's gap passes into these energies. Stiff modes rule the phonons' mean energy, so the Huang–Rhys factor is a lower bound. In our tests in GaN, this method's emission peaks were 0.15 to 0.9 eV too low.", "By this method a hole also traps itself in the perfect crystal, by 0.25 eV, so no more than the rest of its depth binds it to the defect.", "These numbers aren't settled, and are only for information. Counted from the valence-band top, the runs put the level (+1/0) at 0.37 eV.", "The charge 0 is stable by only 0.25 eV, which is within this method's error, so it may not be stable at all. Only the nearest neighbours are listed, so longer bonds may be left out."]}, "run_times": {"this_property": ["Our DFT code, r²SCAN single point (12 atoms, 36 k-points): 14 s on 4 vCPUs (Intel Xeon).", "Our DFT code, r²SCAN single point (12 atoms, 140 k-points): 19 s on 16 vCPUs (Intel Xeon).", "Our DFT code, r²SCAN single point with band energies, 2 runs (12 atoms, 36 k-points): 10 s (bands at 66 k-points) and 12 s (bands at 126 k-points) on 16 vCPUs (AMD EPYC).", "Our DFT code, r²SCAN single point with band energies, 2 runs (12 atoms): 24 s (36 k-points, bands at 15 k-points) and 33 s (60 k-points, bands at 4 k-points) on 4 vCPUs (Intel Xeon).", "Our DFT code, HSE06 single point with band energies (12 atoms, 36 k-points, bands at 5 k-points): 3.9 min on 16 vCPUs (AMD EPYC).", "Our DFT code, r²SCAN DFPT Γ-point phonons, permittivity and Born charges with their ground state (12 atoms, 48 k-points, 576-point k-mesh for the field's response in a reduced basis): 11 min on 16 vCPUs (AMD EPYC).", "pydefect, finite-size charge corrections, 11 runs: 2 to 5 s each on 4 vCPUs, summing to 38 s.", "Its runs, timed or not, include those on the perfect crystal, and any on an element, but not those behind its hull of competing phases."]}}